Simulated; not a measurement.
{"formula": "Cs4RbI5", "space_group": "I4/mmm", "property": "Bader charges", "method": {"name": "r²SCAN+rVV10, with Bader's analysis of the density", "program": "our DFT code", "known_error": "In our tests on over 100 crystals, our DFT code's and VASP's mean charges of an element differed by 0.01 e in the median, and by about 0.3 e at most, in perchlorates, where our DFT code's match a calculation with all the electrons."}, "notes": ["A Bader charge is not an oxidation state: in a salt it's usually smaller, and in an alloy it also counts how the atoms share the space.", "Our own script averages the atoms' charges, and gives any maximum of the density on a bond between two like atoms of a non-metal or metalloid to those atoms.", "The values leave out spin–orbit coupling.", "The remaining notes are on the crystal's structure and ground state.", "The gap of a halide in r²SCAN+rVV10 is typically 25 to 35% too narrow, by our tests.", "With spin–orbit coupling a gap in r²SCAN+rVV10 is usually too narrow, so it needn't be nearer the real one than the gap without."], "values": {"mean_charges_e": {"Cs": 0.81, "Rb": 0.84, "I": -0.82}, "mean_basin_volumes_Å3": {"Cs": 42.0, "Rb": 32.8, "I": 64.5}}, "structure": {"cell": {"a": 5.383, "c": 38.001}, "sites": [["Cs", "4e", 0, 0, 0.1988], ["Cs", "4e", 0, 0, 0.4007], ["Rb", "2a", 0, 0, 0], ["I", "2b", 0, 0, 0.5], ["I", "4e", 0, 0, 0.0971], ["I", "4e", 0, 0, 0.2997]], "relaxed_in": "r²SCAN+rVV10", "starting_structure": "a calculated one from the Alexandria database"}, "ground_state": {"method": "r²SCAN+rVV10", "program": "our DFT code", "energy_above_hull_meV_per_atom": 38, "magnetic_order": "none"}, "notes_on_the_results": {"notes": ["The basins leave out 5% of the cell, where the density is under 0.001 electrons per bohr³."]}, "run_times": {"this_property": ["Our DFT code, r²SCAN+rVV10 single point with Bader charges (10 atoms, 81 k-points): 57 s on 4 vCPUs (Intel Xeon)."]}}